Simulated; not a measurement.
{"formula": "PbNpZrO6", "space_group": "P-31c", "property": "refractive index and optical absorption", "method": {"name": "r²SCAN by independent particles, moved to HSE06's gap, without excitons, local fields, phonons or spin–orbit coupling", "program": "dft", "known_error": "We have no test on magnets, and in our tests on 54 other crystals with direct gaps over 1.2 eV, it missed the refractive index measured below the gap by 3% on average."}, "notes": ["In a magnet one shift for all transitions is crude, and those within an ion's own shell, which colour many such crystals, are missing. With Pb and Np, spin–orbit coupling could lower the edge by anything from almost nothing to about 1.2 eV, and no value from this spectrum is corrected for that. If p, d or f levels of Pb and Np form a band edge, spin–orbit coupling mixes them, which can brighten a weak or forbidden transition, though not one that parity forbids, and can shrink the spread between polarisations. r²SCAN misplaces the f levels of Np, so the transitions from or to them are unreliable.", "Spin–orbit coupling, which is left out, splits a partly filled f shell, and may change the gap and this spectrum markedly.", "The onsets share the error of HSE06's gap. We have no test on such magnets, and in our tests on four magnetic dioxides of actinides HSE06 missed the measured gap by 0.3 eV on average.", "The remaining notes are on the crystal's structure and ground state.", "A partly filled 5f shell has several states in r²SCAN, and a calculation can end in one that is up to 0.1 eV per atom above the lowest, with another gap and another ranking of the magnetic orders.", "The ground state's moments on neptunium are the spins alone, without the orbital moments that spin–orbit coupling brings. The real moments on neptunium, and their order, may be quite different, or they may vanish.", "r²SCAN puts the filled 5f levels of neptunium too high and the empty ones too low, so the real gap may be much wider than r²SCAN's, as it was by 1.5 to 2 eV in our tests of three dioxides.", "With spin–orbit coupling a gap in r²SCAN is usually too narrow, so it needn't be nearer the real one than the gap without.", "r²SCAN can choose the wrong magnetic order, or give one to a crystal that really has none."], "caution": "The crystal's structure or ground state is in some doubt; see the notes after the results.", "values": {"refractive_index_at_long_wavelengths": 2.19, "electronic_permittivity": 4.79, "refractive_index_at_589_nm": 2.28, "refractive_index_at_589_nm_by_polarisation": {"across c": 2.33, "along c": 2.17}, "birefringence_at_long_wavelengths": 0.157, "birefringence_at_589_nm": 0.166, "abbe_number": 16, "onset_of_direct_absorption_at_1_per_μm_eV": 3.02, "onset_above_band_gap_eV": 0.06, "onset_of_direct_absorption_at_10_per_μm_eV": 3.65, "direct_absorption_at_589_nm_per_μm": 0, "efficiency_of_an_ideal_solar_cell_0.5_μm_thick_by_direct_absorption_percent": 3.8}, "structure": {"cell": {"a": 5.651, "c": 10.291}, "sites": [["Pb", "2b", 0, 0, 0], ["Np", "2c", "1/3", "2/3", 0.25], ["Zr", "2d", "2/3", "1/3", 0.25], ["O", "12i", 0.0053, 0.3744, 0.1449]], "relaxed_in": "r²SCAN", "starting_structure": "a calculated one from the Alexandria database"}, "ground_state": {"method": "r²SCAN", "program": "dft", "energy_above_hull_meV_per_atom": 88, "magnetic_order": "ferromagnetic", "kind_of_order_is_decided_in_this_method": false}, "notes_on_the_results": {"notes": ["Every transition is moved up by 1.09 eV, which makes the least direct gap 2.96 eV, as in HSE06. That is also its band gap.", "The transition across r²SCAN's least direct gap, at Γ, is weak: its Kane energy 2|p|²/m is 0.28 eV, as a mean over polarisations (0.00 across c and 0.85 along c). The first transition at that point whose mean Kane energy is 1 eV or more lies 2.19 eV higher.", "Some polarisation reaches 1 per μm at 2.97 eV, and at 3.18 eV all of them do, a spread of 0.21 eV. By axis, it is first reached at 3.18 eV across c and 2.97 eV along c.", "Up to 10 eV, the mean ε₂, smoothed by 0.1 eV, has peaks of 2.7 at 3.8 eV, 3.3 at 4.8 eV and 6.9 at 7.7 eV.", "Sunlight (AM1.5G) offers 2.1 mA/cm² above the band gap of 2.96 eV, of which a film 500 nm thick on a mirror, with no reflection at its front, absorbs 1.6. With only the radiative loss of a perfect absorber with that gap, a film's efficiency would be 3.8%.", "The remaining notes are on the crystal's structure and ground state.", "The magnetic order is undecided, since the lowest states are too close to rank with confidence.", "The gap depends on the order: in r²SCAN and on the same k-points, another state, with opposed spins and no net moment, has a gap that is 0.09 eV wider."]}, "run_times": {"this_property": ["HSE06 single point with band energies, 2 runs (18 atoms, 32 k-points, bands at 2 k-points, spin-polarised): 2.1 to 2.5 min each on 16 vCPUs (Intel Xeon).", "PBEsol+U single point, 2 runs (18 atoms, 12 k-points, spin-polarised): 13 to 14 s each on 4 vCPUs (Intel Xeon).", "PBEsol+U search for the lowest filling of the orbitals (18 atoms, 12 k-points, spin-polarised, light settings): 3.2 min on 4 vCPUs (Intel Xeon).", "r²SCAN single point with independent-particle optics, 2 runs (18 atoms, 192 k-points, spin-polarised): 38 s (1 k-point for the optics, 61 empty bands) and 12 min (93 empty bands, k·p interpolation between the k-points) on 16 vCPUs (Intel Xeon).", "Together these used 4.8 vCPU-hours."]}}